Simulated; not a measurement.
{"formula": "Ca2SnSe4", "space_group": "Pbam", "property": "orbital make-up of the electronic states", "method": {"name": "r²SCAN+rVV10, with Löwdin's projections of the states", "program": "our DFT code", "known_error": "In our tests on 61 crystals, our DFT code and VASP agreed within 0.05 eV on a centre and 1 point on a share nine times in ten, but another choice of orbitals often changes a share by 10 to 60% of itself, and typically moves a centre by 0.1 eV, or by 0.3 for an early metal's d and 0.7 for a metal's p."}, "notes": ["Our DFT code projects the states on free atoms' orbitals, made orthogonal by Löwdin's method, and our own script averages over energy, so counts and shares are approximate.", "A shell's centre is the mean energy of the middle 80% of its filled states, over all its element's atoms, and its marks are the means around their 10% and 90% points. Its count includes its share of the bonds, so a formally empty shell has one too.", "Energies are from the valence-band top, and states are counted down to −17 eV. A shell may have gaps between its marks, so its centre is a mean and needn't be a level. Weight in a distant band can pull a mark far out, and the centre too.", "The shares of the highest filled and the lowest empty state are means over any states that are degenerate with them. Those within 0.3 eV can differ, since a flatter band nearby can outweigh that state.", "The rest of the states lies in shells that aren't named, such as most elements' outer s, or in no orbital, as between the atoms. Most metals' empty p shells aren't projected on, so their neighbours' counts and shares take in part of that weight.", "The empty d shell of Ca is projected on for the shares, and not for the counts.", "The d shell of Ca is wide enough to take in part of the neighbours' states, so its weight in the filled states can be too high.", "These states are calculated without spin–orbit coupling, which would split Se 4p and Sn 5p."], "caution": "The crystal's structure or ground state is in some doubt; see the notes after the results.", "structure": {"cell": {"a": 7.417, "b": 11.839, "c": 4.124}, "sites": [["Ca", "4g", 0.0972, 0.3149, 0], ["Sn", "2b", 0, 0, 0.5], ["Se", "4g", 0.2383, 0.0517, 0], ["Se", "4h", 0.1245, 0.7928, 0.5]], "relaxed_in": "r²SCAN+rVV10", "starting_structure": "a calculated one from the Alexandria database"}, "values": {"filled_shells": {"Sn 5s": {"electrons_per_atom": 1.3, "centre_eV": -7.31, "lower_mark_eV": -12.8, "upper_mark_eV": -5.4}, "Sn 5p": {"electrons_per_atom": 2.0, "centre_eV": null, "lower_mark_eV": null, "upper_mark_eV": -1.8}, "Se 4p": {"electrons_per_atom": 5.0, "centre_eV": -1.76, "lower_mark_eV": -3.9, "upper_mark_eV": -0.4}}, "shares_within_0.3_eV_of_the_valence_band_top_percent": {"Se 4p": 92, "Ca 3d": 5, "Sn 5p": 1, "the rest": 2}, "shares_within_0.3_eV_of_the_conduction_band_bottom_percent": {"Se 4p": 37, "Sn 5s": 34, "Ca 3d": 23, "Sn 5p": 1, "the rest": 5}, "shares_of_the_highest_filled_state_percent": {"Se 4p": 93, "Sn 5p": 2, "Ca 3d": 2, "the rest": 3}, "shares_of_the_lowest_empty_state_percent": {"Se 4p": 35, "Sn 5s": 35, "Ca 3d": 24, "the rest": 5}}, "ground_state": {"method": "r²SCAN+rVV10", "program": "our DFT code", "energy_above_hull_meV_per_atom": 49, "magnetic_order": "none"}, "notes_on_the_results": {"notes": ["Part of Sn 5p lies far down, among the s bands, which pull its lower mark down to −12.2 eV, and can pull its centre too, which comes out at −5.04 eV, so neither is given as a value.", "The remaining notes are on the crystal's structure and ground state.", "Another structure of this formula, one built by analogy with a form of Ca₂SiSe₄, in space group Pnma, lies 12 meV per atom below the crystal.", "In r²SCAN+rVV10, a gap as narrow as this crystal's is often half the real one, or less."]}, "run_times": {"this_property": ["Our DFT code, r²SCAN+rVV10 single point with density of states, 2 runs (14 atoms, 84 k-points, 560-point k-mesh for the density of states): 37 to 39 s each on 16 vCPUs (AMD EPYC).", "Of these, the runs added for the analysis of the shells (methods run: r²SCAN+rVV10) used 9.9 vCPU-minutes.", "Of these, the runs added for the analysis of the band edges (methods run: r²SCAN+rVV10) used 10 vCPU-minutes.", "A calculation may also rest on runs that weren't added for it."]}}